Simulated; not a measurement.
{"material": "amorphous Al₂O₃", "defect": "interstitial Ti", "method": "These results are calculated by density functional theory, in the hybrid HSE06 unless a key names another functional. The film is modelled by 6 periodic cells, with no surface, which were chosen from 8 for a low energy and a wide gap. First the learned potential PET-MAD-S 1.6 quenched them from the melt at about 60 K/ps, with springs to keep hot anions from pairing. r²SCAN then aged each by keeping whichever of over 100 local disturbances lowered it, and r²SCAN+rVV10 relaxed it to zero stress. Plain r²SCAN then relaxed its atoms once more. Each site is a random hollow of a cell. The film only relaxes about the defect, and isn't melted or annealed with it, so an impurity that was there during growth may be bonded otherwise. The search can move the defect by a bond or more, and to another place at each charge. Our plane-wave PAW DFT code relaxed each charge at fixed volume and spin, first in r²SCAN (500 eV) from distorted starts and from the neighbouring charges' structures, and then in HSE06 (450 eV) from the best of those, at the k-point (¼, ¼, ¼), with Γ too for the band edges. Spin–orbit coupling and zero-point motion are left out. Charged cells have Kumagai and Oba's correction, and vertical levels that of Gake et al., both in our own code, with the film's dielectric constants from perturbation theory in r²SCAN, at Γ in one to three of its cells.", "known_error": "In our tests, mostly on vacancies, H and main-group guests in oxides and nitrides, a site's thermodynamic level in HSE06 moved by 0.05 eV in VASP at the same structures (root mean square), by 0.2 in a cell four times as large, and by 0.2 with 60% more starts, which moved a mean of six sites by 0.1. Most hardly moved, and a few by 1 eV or more. Those starts moved HSE06's vertical levels by 0.4 eV, and formation energies in both HSE06 and r²SCAN by 0.2, apart from two sites in Si₃N₄. Where we compared them, HSE06's gaps of such cells lay from about 1.5 eV under measured ones (SiO₂ and AlN) to about 1 over (Nb₂O₅), so whether a level near an edge is in a real film's gap isn't settled.", "check_against_measurements": "In HSE06, eleven vertical levels in amorphous oxides were 0.9 eV from measured absorption, photoemission and detrapping energies (root mean square), which misses our bar of 0.6, though an absorption also has the attraction that these leave out. The error in a change was 1.2 eV, against 2.1 for predicting none. HSE06's thermodynamic levels in two silicate glasses failed against redox potentials in melts: under 80% of pairs were in order, and changes were worse than predicting none. A melt compensates each charge and these cells don't, and the errors follow the defect's charge, by about 1 eV for each unit.", "definitions": "A level is the Fermi level at which two relaxed charges are equal in energy, whatever barrier lies between them. A vertical level keeps the atoms of its first charge, and has no attraction between electron and hole. Each method's edges are its own highest filled and lowest empty levels of the same cell with nothing added. They can be tail states, and they and the film's own traps can lie on the miscoordinated atoms that a fast quench leaves. U is the level at which a charge gains an electron less that at which it loses one. It is given only at sites where every carrier is on or beside the defect, and the spin on the Ti changes in both steps with no bond between anions made or broken, so its mean needn't be the difference of the mean levels. A carrier counts as spread if under about half of it lies in a sphere of 15 atoms' volume. So small a cell can't hold a shallow, hydrogen-like state. A state with no unpaired electron is spin-restricted. Each method has its own state of each charge, which is the lowest that it found, except that one with a spread carrier has to be 0.7 eV lower to count, and one with a carrier trapped elsewhere 0.5 eV. Charges that weren't tried can be lower, as the film itself can trap further carriers. A bond is any contact within 0.45 Å of the covalent radii's sum that no third atom bridges at over 80°. Formation energies have the Fermi level at the method's own valence edge, and exchange atoms with ω-Ti. They leave out what the glass itself gained, where undoing the defect shows a gain. If the Ti held all the change, its formal valence would be the charge. An atom's spin or share is that in its Voronoi cell.", "charges_tried": ["+3", "+2", "+1", "0"], "charges_left_out_as_too_large_for_the_cell": ["+4"], "site": "5 of 6", "place_angstrom": [4.65, 5.69, 1.12], "the_host_cells_atoms_by_number_of_bonds_in_r2scan": {"Al": {"4": 24, "5": 18, "6": 2}, "O": {"2": 4, "3": 58, "4": 4}}, "structure_before_relaxing_made_from_the_r2scan_host": {"lattice_angstrom": [[10.76, 0.053, -0.124], [0.053, 10.451, 0.085], [-0.123, 0.085, 10.452]], "positions_angstrom": {"Al1": [5.57, 2.21, 2.63], "Al2": [6.56, 7.58, 10.44], "Al3": [8.26, 2.24, 7.97], "Al4": [1.29, 0.27, 4.81], "Al5": [3.82, 8.8, 1.04], "Al6": [1.55, 2.89, 6.32], "Al7": [9.18, 9.46, 0.87], "Al8": [4.74, 8.93, 8.48], "Al9": [1.46, 7.59, 5.53], "Al10": [5.71, 5.03, 8.74], "Al11": [4.79, 2.95, 6.31], "Al12": [0.52, 2.79, 3.82], "Al13": [7.01, 4.79, 1.19], "Al14": [9.42, 7.19, 7.05], "Al15": [5.37, 8.27, 4.06], "Al16": [2.75, 3.85, 2.06], "Al17": [10.48, 10.25, 8.64], "Al18": [10.44, 5.08, 5.86], "Al19": [2.83, 6.94, 2.74], "Al20": [4.54, 10.47, 5.92], "Al21": [7.46, 10.22, 8.78], "Al22": [10.41, 4.63, 1.31], "Al23": [8.62, 9.51, 6.16], "Al24": [3.4, 6.16, 10.21], "Al25": [3.14, 4.82, 4.74], "Al26": [3.12, 3.59, 9.37], "Al27": [5.78, 2.25, 10.0], "Al28": [2.93, 1.21, 8.31], "Al29": [8.92, 5.18, 9.27], "Al30": [6.13, 7.31, 6.44], "Al31": [8.54, 0.95, 3.16], "Al32": [6.01, 5.14, 3.85], "Al33": [3.06, 6.56, 7.48], "Al34": [6.32, 10.14, 1.97], "Al35": [1.05, 0.19, 1.58], "Al36": [1.97, 8.87, 8.66], "Al37": [7.49, 4.44, 6.65], "Al38": [0.41, 7.01, 9.93], "Al39": [7.26, 1.35, 5.45], "Al40": [3.32, 0.72, 3.01], "Al41": [8.61, 3.69, 3.66], "Al42": [7.81, 7.52, 2.64], "Al43": [0.09, 2.44, 9.64], "Al44": [0.0, 8.19, 3.4], "O45": [5.49, 1.46, 5.67], "O46": [1.37, 1.04, 3.14], "O47": [6.76, 8.82, 3.2], "O48": [6.01, 1.39, 1.1], "O49": [0.59, 1.65, 5.54], "O50": [2.71, 6.13, 5.79], "O51": [1.42, 7.17, 3.69], "O52": [3.29, 5.27, 3.04], "O53": [8.05, 2.66, 6.27], "O54": [7.42, 4.56, 4.71], "O55": [8.45, 0.11, 4.7], "O56": [7.04, 1.45, 9.08], "O57": [8.14, 3.91, 8.41], "O58": [0.55, 8.76, 9.71], "O59": [2.18, 8.19, 7.05], "O60": [5.66, 6.67, 4.78], "O61": [8.12, 8.06, 0.96], "O62": [2.06, 6.72, 9.09], "O63": [5.58, 8.93, 0.88], "O64": [3.78, 5.03, 8.49], "O65": [10.69, 9.37, 1.88], "O66": [9.83, 6.63, 8.74], "O67": [9.94, 9.14, 7.24], "O68": [5.09, 0.41, 3.1], "O69": [5.96, 3.98, 10.24], "O70": [1.73, 2.61, 9.02], "O71": [7.2, 2.04, 3.66], "O72": [0.63, 9.15, 4.82], "O73": [3.06, 0.19, 4.79], "O74": [4.6, 7.49, 7.51], "O75": [3.69, 2.42, 2.53], "O76": [8.96, 9.92, 9.63], "O77": [0.31, 1.04, 0.32], "O78": [3.44, 9.02, 9.66], "O79": [9.87, 1.58, 8.32], "O80": [6.56, 5.89, 7.41], "O81": [1.49, 0.12, 8.21], "O82": [6.68, 6.2, 2.35], "O83": [2.82, 10.17, 1.64], "O84": [3.09, 4.43, 0.42], "O85": [3.17, 2.38, 6.88], "O86": [5.46, 9.03, 5.64], "O87": [3.96, 8.22, 3.06], "O88": [7.87, 7.94, 6.38], "O89": [8.11, 0.08, 1.75], "O90": [8.69, 4.37, 1.95], "O91": [10.12, 4.03, 10.1], "O92": [0.2, 6.18, 1.0], "O93": [7.58, 5.92, 10.23], "O94": [5.14, 6.53, 10.01], "O95": [4.21, 10.43, 7.67], "O96": [2.98, 7.2, 1.03], "O97": [8.94, 5.47, 6.64], "O98": [10.19, 4.22, 4.36], "O99": [4.72, 4.14, 5.0], "O100": [0.75, 4.2, 7.04], "O101": [7.59, 0.22, 7.0], "O102": [0.03, 6.78, 6.06], "O103": [9.26, 7.51, 3.5], "O104": [5.93, 3.94, 2.46], "O105": [5.82, 3.59, 7.51], "O106": [4.11, 2.1, 9.4], "O107": [0.99, 3.67, 2.22], "O108": [6.44, 8.82, 8.99], "O109": [2.01, 3.51, 4.68], "O110": [9.7, 2.19, 3.15], "Ti111": [4.65, 5.69, 1.12]}}, "gap_in_hse06_ev": 5.31, "gap_in_r2scan_ev": 4.22, "levels": [{"charges": "+3/+2", "above_valence_edge_in_hse06_ev": 3.2, "below_conduction_edge_in_hse06_ev": 2.11, "above_valence_edge_in_r2scan_ev": 2.39}, {"charges": "+2/+1", "above_valence_edge_in_hse06_ev": 4.39, "below_conduction_edge_in_hse06_ev": 0.92, "above_valence_edge_in_r2scan_ev": 3.39}, {"charges": "+1/0", "above_valence_edge_in_hse06_ev": 4.44, "below_conduction_edge_in_hse06_ev": 0.87, "above_valence_edge_in_r2scan_ev": 3.66}], "vertical_levels": [{"from_charge": "+3", "to_charge": "+2", "above_valence_edge_in_hse06_ev": 4.54, "below_conduction_edge_in_hse06_ev": 0.77}, {"from_charge": "+2", "to_charge": "+3", "above_valence_edge_in_hse06_ev": 1.35, "below_conduction_edge_in_hse06_ev": 3.97}, {"from_charge": "+1", "to_charge": "+2", "above_valence_edge_in_hse06_ev": 2.23, "below_conduction_edge_in_hse06_ev": 3.08}, {"from_charge": "0", "to_charge": "+1", "above_valence_edge_in_hse06_ev": 2.71, "below_conduction_edge_in_hse06_ev": 2.61}], "u_by_charge_in_hse06_ev": {"+2": 1.19, "+1": 0.05}, "states_in_hse06": [{"charge": "+3", "unpaired_electrons": 1, "carriers": "on or beside the defect", "lowest_of_the_charges_tried_at_fermi_levels": "below 3.20 eV", "formation_energy_in_r2scan_ev": -5.42, "correction_included_in_hse06_ev": 2.46, "bonds_of_the_added_Ti": "O at 1.96, O at 1.98, O at 2.00, O at 2.02, O at 2.14, O at 2.17 Å", "atoms_with_most_spin": [{"atom": "Ti111", "spin": 0.86}], "unpaired_electrons_tried_in_either_method": [1], "starts": {"HSE06": 1, "r²SCAN": 11}, "largest_force_ev_per_angstrom": 0.013, "relaxed_positions_of_atoms_that_moved_over_0.15_angstrom": {"Al2": [6.87, 7.38, 9.99], "Al3": [8.19, 2.05, 7.93], "Al5": [3.47, 9.09, 0.64], "Al8": [4.78, 8.96, 8.22], "Al10": [6.51, 4.59, 8.73], "Al11": [4.82, 2.96, 6.55], "Al13": [7.0, 4.55, 1.4], "Al14": [9.61, 7.32, 7.12], "Al15": [5.37, 8.26, 4.29], "Al18": [10.62, 5.15, 5.82], "Al19": [2.67, 6.88, 2.69], "Al24": [3.5, 6.12, 10.08], "Al29": [9.2, 5.14, 8.8], "Al30": [6.29, 7.02, 6.52], "Al32": [6.01, 4.98, 4.16], "Al34": [6.17, 10.25, 1.95], "Al35": [0.9, 0.29, 1.64], "Al36": [1.94, 8.85, 8.5], "Al37": [7.85, 4.36, 6.41], "Al38": [0.55, 7.06, 9.99], "Al41": [8.75, 3.65, 3.59], "O47": [6.48, 8.58, 2.96], "O54": [7.64, 4.58, 4.64], "O55": [8.32, 0.01, 4.69], "O56": [7.08, 1.37, 9.22], "O57": [8.12, 3.78, 8.34], "O59": [2.34, 8.18, 6.94], "O60": [5.87, 6.65, 4.82], "O61": [8.09, 7.95, 0.82], "O62": [2.14, 6.85, 9.07], "O63": [5.17, 9.18, 0.97], "O65": [10.57, 9.45, 1.94], "O66": [10.05, 6.71, 8.74], "O69": [6.19, 3.94, 10.39], "O74": [4.79, 7.35, 7.51], "O78": [3.45, 9.07, 9.39], "O80": [6.54, 5.37, 7.08], "O82": [6.73, 6.15, 2.16], "O83": [2.65, 10.18, 1.69], "O86": [5.52, 9.16, 5.72], "O87": [4.01, 7.88, 3.29], "O88": [7.92, 7.85, 6.57], "O89": [7.97, -0.06, 1.8], "O91": [10.17, 4.09, 9.95], "O92": [0.39, 6.18, 1.04], "O93": [7.62, 5.92, 9.44], "O94": [5.22, 6.69, 10.38], "O96": [3.15, 7.31, 1.03], "O97": [9.19, 5.41, 6.88], "O99": [4.75, 4.18, 5.22], "O100": [0.9, 4.31, 7.03], "O104": [5.89, 3.95, 2.68], "O105": [5.63, 3.17, 8.06], "O106": [3.95, 2.01, 9.59], "Ti111": [5.19, 7.38, 1.75]}}, {"charge": "+2", "unpaired_electrons": 2, "carriers": "on or beside the defect", "lowest_of_the_charges_tried_at_fermi_levels": "above 3.20 eV and below 4.39 eV", "formation_energy_in_r2scan_ev": -3.03, "correction_included_in_hse06_ev": 1.25, "bonds_of_the_added_Ti": "O at 2.06, O at 2.14, O at 2.19, O at 2.21, O at 2.29, O at 2.29, O at 2.43 Å", "atoms_with_most_spin": [{"atom": "Ti111", "spin": 1.67}], "other_minima": [{"uncorrected_energy_over_this_in_hse06_ev": 0.06, "unpaired_electrons": 2}], "unpaired_electrons_tried_in_either_method": [0, 2], "starts": {"HSE06": 2, "r²SCAN": 20}, "largest_force_ev_per_angstrom": 0.011, "relaxed_positions_of_atoms_that_moved_over_0.15_angstrom": {"Al7": [9.2, 9.6, 0.84], "Al10": [6.25, 4.97, 8.9], "Al11": [4.79, 2.94, 6.67], "Al13": [7.55, 4.94, 0.94], "Al14": [9.56, 7.37, 7.11], "Al16": [2.76, 3.73, 1.97], "Al18": [10.63, 5.15, 5.92], "Al22": [10.61, 4.68, 1.16], "Al24": [3.3, 6.12, 9.92], "Al26": [3.26, 3.54, 9.13], "Al28": [2.89, 1.13, 8.46], "Al29": [9.13, 5.19, 8.87], "Al32": [6.0, 4.95, 4.28], "Al37": [7.74, 4.49, 6.56], "Al38": [0.41, 7.18, 10.0], "Al41": [8.86, 3.92, 3.62], "Al42": [7.85, 7.6, 2.5], "O45": [5.41, 1.5, 5.84], "O50": [2.69, 6.17, 5.64], "O53": [7.77, 2.71, 6.37], "O54": [7.67, 4.66, 4.72], "O57": [7.92, 3.91, 8.46], "O58": [0.53, 8.91, 9.78], "O61": [8.2, 8.15, 0.84], "O62": [1.97, 6.98, 9.08], "O64": [3.34, 5.15, 8.36], "O66": [9.92, 6.78, 8.76], "O69": [6.19, 4.01, 10.6], "O71": [7.07, 1.98, 3.74], "O80": [6.52, 5.64, 7.19], "O82": [6.81, 6.34, 1.76], "O84": [3.26, 4.37, 0.35], "O85": [3.16, 2.38, 7.07], "O90": [8.95, 4.54, 1.91], "O91": [10.17, 4.12, 9.96], "O92": [0.44, 6.22, 1.02], "O93": [7.68, 5.92, 9.84], "O94": [5.18, 6.36, 9.95], "O96": [3.29, 7.0, 1.01], "O97": [9.18, 5.39, 6.95], "O98": [10.38, 4.33, 4.4], "O99": [4.75, 4.17, 5.36], "O104": [5.84, 4.02, 2.79], "O105": [5.29, 3.51, 8.28], "O106": [4.01, 1.92, 9.64], "O110": [9.64, 2.32, 3.23], "Ti111": [4.97, 5.28, 1.42]}}, {"charge": "+1", "unpaired_electrons": 1, "carriers": "on or beside the defect", "lowest_of_the_charges_tried_at_fermi_levels": "above 4.39 eV and below 4.44 eV", "formation_energy_in_r2scan_ev": 0.37, "correction_included_in_hse06_ev": 0.38, "bonds_of_the_added_Ti": "O at 2.02, O at 2.07, O at 2.13, O at 2.27, O at 2.33, Al at 2.56 Å", "atoms_with_most_spin": [{"atom": "Ti111", "spin": 1.05}], "other_minima": [{"uncorrected_energy_over_this_in_hse06_ev": 0.08, "unpaired_electrons": 1}, {"uncorrected_energy_over_this_in_hse06_ev": 0.11, "unpaired_electrons": 3}], "unpaired_electrons_tried_in_either_method": [1, 3], "starts": {"HSE06": 3, "r²SCAN": 21}, "largest_force_ev_per_angstrom": 0.048, "relaxed_positions_of_atoms_that_moved_over_0.15_angstrom": {"Al3": [8.15, 2.13, 7.99], "Al5": [3.85, 8.67, 1.13], "Al10": [6.17, 4.91, 8.95], "Al11": [4.76, 2.91, 6.62], "Al14": [9.56, 7.33, 7.14], "Al16": [2.65, 3.64, 1.79], "Al19": [1.81, 6.47, 2.17], "Al22": [10.37, 4.51, 1.18], "Al24": [3.34, 6.05, 9.95], "Al25": [3.27, 4.87, 4.53], "Al26": [3.24, 3.52, 9.07], "Al28": [2.85, 1.1, 8.4], "Al29": [8.97, 5.15, 8.93], "Al30": [6.22, 7.29, 6.56], "Al32": [5.87, 5.07, 4.28], "Al33": [3.08, 6.56, 7.28], "Al37": [7.67, 4.48, 6.55], "Al44": [-0.13, 8.34, 3.48], "O45": [5.45, 1.47, 5.83], "O50": [2.7, 6.2, 5.57], "O51": [1.29, 7.3, 3.56], "O52": [2.82, 5.14, 2.75], "O53": [7.85, 2.69, 6.32], "O57": [7.88, 3.85, 8.42], "O60": [6.04, 6.77, 4.87], "O61": [8.23, 8.08, 0.85], "O62": [1.92, 6.86, 9.11], "O64": [3.41, 5.14, 8.31], "O69": [6.1, 3.88, 10.46], "O80": [6.52, 5.64, 7.29], "O82": [6.67, 6.42, 1.8], "O83": [2.82, 10.04, 1.74], "O84": [3.13, 4.31, 0.23], "O87": [4.24, 7.91, 2.9], "O88": [7.94, 7.94, 6.55], "O91": [10.1, 4.08, 9.94], "O92": [0.42, 6.09, 1.09], "O93": [7.57, 5.83, 9.96], "O94": [5.12, 6.38, 9.98], "O96": [3.03, 7.0, 1.01], "O97": [9.13, 5.4, 6.95], "O99": [4.74, 4.13, 5.36], "O104": [5.95, 4.12, 2.55], "O105": [5.25, 3.43, 8.21], "O106": [3.93, 1.88, 9.61], "O107": [0.89, 3.51, 2.09], "Ti111": [4.68, 6.05, 2.24]}}, {"charge": "0", "unpaired_electrons": 2, "carriers": "on or beside the defect", "lowest_of_the_charges_tried_at_fermi_levels": "above 4.44 eV", "formation_energy_in_r2scan_ev": 4.02, "bonds_of_the_added_Ti": "O at 2.06, O at 2.18, O at 2.23, O at 2.44, O at 2.46, O at 2.49, Al at 2.74 Å", "atoms_with_most_spin": [{"atom": "Ti111", "spin": 1.67}], "other_minima": [{"uncorrected_energy_over_this_in_hse06_ev": 0.26, "unpaired_electrons": 2}, {"uncorrected_energy_over_this_in_hse06_ev": 0.39, "unpaired_electrons": 0}], "unpaired_electrons_tried_in_either_method": [0, 2, 4], "starts": {"HSE06": 3, "r²SCAN": 23}, "largest_force_ev_per_angstrom": 0.027, "relaxed_positions_of_atoms_that_moved_over_0.15_angstrom": {"Al1": [5.82, 2.65, 2.56], "Al10": [6.25, 4.91, 8.91], "Al11": [4.72, 2.95, 6.62], "Al13": [7.55, 4.74, 1.02], "Al14": [9.55, 7.37, 7.17], "Al15": [5.26, 8.4, 3.96], "Al16": [2.85, 3.64, 1.93], "Al17": [10.51, 10.36, 8.77], "Al19": [2.42, 6.79, 2.42], "Al22": [10.77, 4.74, 1.12], "Al24": [3.4, 6.07, 9.86], "Al26": [3.39, 3.53, 9.12], "Al28": [2.9, 1.14, 8.45], "Al29": [9.11, 5.17, 8.88], "Al31": [8.38, 1.11, 3.23], "Al32": [5.9, 5.04, 4.23], "Al33": [3.03, 6.62, 7.32], "Al37": [7.69, 4.51, 6.5], "Al38": [0.54, 7.16, 9.97], "Al39": [7.07, 1.28, 5.5], "Al41": [8.76, 4.03, 3.37], "Al44": [-0.12, 8.3, 3.43], "O45": [5.36, 1.46, 5.93], "O48": [5.89, 1.35, 1.27], "O50": [2.62, 6.19, 5.64], "O51": [1.32, 7.31, 3.62], "O52": [3.04, 5.17, 2.92], "O53": [7.71, 2.7, 6.34], "O54": [7.59, 4.68, 4.68], "O57": [7.95, 3.88, 8.42], "O58": [0.6, 8.89, 9.8], "O59": [2.22, 8.27, 6.93], "O61": [8.25, 8.06, 0.87], "O62": [2.04, 6.98, 8.99], "O64": [3.33, 5.13, 8.31], "O66": [9.97, 6.75, 8.83], "O68": [4.85, -0.28, 3.12], "O69": [6.18, 3.89, 10.47], "O71": [6.77, 1.67, 3.78], "O75": [3.82, 2.32, 2.58], "O80": [6.52, 5.66, 7.21], "O82": [6.81, 6.25, 1.75], "O83": [2.76, 10.0, 1.67], "O84": [3.39, 4.34, 0.34], "O85": [3.1, 2.34, 7.02], "O87": [3.95, 7.75, 2.9], "O90": [9.21, 4.95, 1.82], "O91": [10.26, 4.16, 9.93], "O92": [0.84, 6.24, 1.07], "O93": [7.68, 5.85, 9.87], "O94": [5.22, 6.34, 9.93], "O96": [3.26, 6.98, 0.86], "O97": [9.14, 5.44, 6.95], "O98": [10.29, 4.37, 4.33], "O99": [4.66, 4.22, 5.38], "O104": [7.4, 3.49, 2.27], "O105": [5.22, 3.52, 8.2], "O106": [4.05, 1.87, 9.62], "O107": [1.07, 3.54, 2.09], "O110": [9.58, 2.35, 3.19], "Ti111": [4.83, 5.7, 1.8]}}]}